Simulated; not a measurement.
{"material": "Mo(110) on Ga₂O₃(010) (β-gallia structure)", "family": "metal films on oxides and halides", "design": {"metal": "Mo(110)", "substrate": "Ga2O3(010)"}, "interface": "Mo(110) on Ga₂O₃(010) (β-gallia structure)", "metal_structure": "bcc", "model": "A clean film on a clean face, at 0 K. It is strained to a common cell with at least six of its atoms to a layer, and never to a smaller one or a multiple of that, even where the two lattices match, so it usually meets the face at many different sites. The work of adhesion is the work to part them, or twice the metal's surface energy if that is less. The contact angle follows from it by the Young–Dupré equation.", "method": "r²SCAN+rVV10 with PAW at 450 eV, in the DFT code. The learned potential PET-MAD searched for the face's reconstruction and the film's placing, and DFT relaxed the lowest that it found, with the ceramic's lower half held and the film's outer layers rigid. There is no dipole correction. Each material's crystal and surface energy, and an insulator's band edges, were calculated once beforehand, and aren't among this design's timed runs.", "check_against_measurements": {"summary": "The work of adhesion was compared with published wetting, mostly read at second hand (Harding 1970, Ogino 1973, Li 1992, Gladkikh 2015, and others). Nearly all is of liquid drops, whose works were divided by 0.78, the median ratio of the liquids' measured tensions to the calculated surface energies. On 46 pairs, changes were 0.73 J/m² off, against 0.84 for predicting none, but changes of substrate alone were no better than predicting none, and Fe, Co and Ni on silica came out about 1 J/m² too low. So the least change is supported only for a change of metal. A single contact angle, fitted to all pairs, does better, at 0.60. Pairs that reacted in the laboratory were left out, though some are allowed here, such as Ti on MgO. The angle was not scored, and the height and the barrier are unchecked. Three pairs that were found later, on Y₂O₃ and BaTiO₃, were missed by 0.4 to 0.6 J/m², and leave those figures nearly as they are. Only 16 of the listed crystals were compared, so the rest are unchecked, as are films of Sb, Bi and compounds.", "properties": {"work of adhesion": {"bar": "missed, with an error in a change of 0.73 J/m² where at most 0.45 was allowed, and 73% of signs right where 80% were needed", "least_change_taken_as_resolved": "0.8 J/m²"}}, "failed": {"a work of adhesion's change between two substrates": "an error in a change of 0.68 J/m², against a bar of 0.45 and 0.60 for predicting no change"}}, "known_limit": "The work to part is the strained film's, while the metal's surface energy is the unstrained one. The contact angle, the cap on the work of adhesion and any interface energy therefore mix the two, and may be biased where the strain changes the film's area by over 5%, as it does in this cell. The size of that bias wasn't calculated.", "warnings": ["A barrier below about 1 eV may be no barrier at all, since r²SCAN's Fermi level stops near its own conduction edge, which lies up to 0.8 eV below HSE06's."], "caution": "Some of these results are doubtful; see the notes after them.", "work_of_adhesion_J_per_m2": 2.93, "work_to_part_J_per_m2": 2.93, "work_to_part_before_sides_relax_J_per_m2": 5.54, "work_to_part_by_PET_MAD_J_per_m2": 2.4, "given_back_as_sides_relax_J_per_m2": {"film": 0.32, "ceramic": 2.3}, "contact_angle_degrees": 97, "metal_surface_energy_J_per_m2": 3.37, "ceramic_surface_energy_mean_of_both_faces_J_per_m2": 2.01, "first_layer_above_highest_ceramic_atom_angstrom": 1.21, "first_layer_to_nearest_ceramic_atom": {"Mo–Ga": {"least_angstrom": 2.4, "mean_angstrom": 2.75, "film_atoms": 18, "film_atoms_near_the_least": 10, "near_means_within_angstrom": 0.35}, "Mo–O": {"least_angstrom": 2.05, "mean_angstrom": 2.2, "film_atoms": 18, "film_atoms_near_the_least": 17, "near_means_within_angstrom": 0.35}}, "in_the_top_angstrom_of_a_cell_of_the_bare_face": "6 O and 4 Ga", "area_angstrom2": 137.4, "film_principal_strains": [0.0642, 0.0266], "angle_as_laid_between_film_shortest_in_plane_bond_and_face_shortest_repeat_degrees": 0.0, "k_mesh": [4, 1, 1], "electron_barrier_with_HSE06_edges_eV": 0.31, "ceramic_HSE06_gap_on_its_mesh_eV": 4.26, "barrier_range_over_the_middle_atoms_eV": 1.04, "barrier_definition": "The bulk's HSE06 conduction edge, lined up on the electrostatic potential at the slab's middle atoms, less the slab's r²SCAN+rVV10 Fermi level. The range is the span of those atoms' line-ups. That span is between single sites of a thin, relaxed slab, and isn't the mean's error. In 173 test designs the innermost atoms alone moved the mean by at most about 0.25 eV.", "bulk_HSE06_and_r2SCAN_edges_seconds_on_16_CPUs": 66, "crystals": ["Ga₂O₃ is indexed in C2/m, with a = 12.210 Å, b = 3.032 Å, c = 5.794 Å, β = 103.8°, as DFT relaxed it."], "structure_relaxed_by_PET_MAD": {"cell_angstrom": [[-1.368, 5.63, 0.0], [-23.037, -5.63, 0.0], [0.0, 0.0, 27.31]], "elements": ["Ga", "Ga", "Ga", "Ga", "Ga", "Ga", "Ga", "Ga", "O", "O", "O", "O", "O", "O", "O", "O", "O", "O", "O", "O", "Ga", "Ga", "Ga", "Ga", "Ga", "Ga", "Ga", "Ga", "O", "O", "O", "O", "O", "O", "O", "O", "O", "O", "O", "O", "Ga", "Ga", "Ga", "Ga", "Ga", "Ga", "Ga", "Ga", "O", "O", "O", "O", "O", "O", "O", "O", "O", "O", "O", "O", "Ga", "Ga", "Ga", "Ga", "Ga", "Ga", "Ga", "Ga", "O", "O", "O", "O", "O", "O", "O", "O", "O", "O", "O", "O", "Ga", "Ga", "Ga", "Ga", "Ga", "Ga", "Ga", "Ga", "O", "O", "O", "O", "O", "O", "O", "O", "O", "O", "O", "O", "Ga", "Ga", "Ga", "Ga", "Ga", "Ga", "Ga", "Ga", "O", "O", "O", "O", "O", "O", "O", "O", "O", "O", "O", "O", "Mo", "Mo", "Mo", "Mo", "Mo", "Mo", "Mo", "Mo", "Mo", "Mo", "Mo", "Mo", "Mo", "Mo", "Mo", "Mo", "Mo", "Mo", "Mo", "Mo", "Mo", "Mo", "Mo", "Mo", "Mo", "Mo", "Mo", "Mo", "Mo", "Mo", "Mo", "Mo", "Mo", "Mo", "Mo", "Mo", "Mo", "Mo", "Mo", "Mo", "Mo", "Mo", "Mo", "Mo", "Mo", "Mo", "Mo", "Mo", "Mo", "Mo", "Mo", "Mo", "Mo", "Mo", "Mo", "Mo", "Mo", "Mo", "Mo", "Mo", "Mo", "Mo", "Mo", "Mo", "Mo", "Mo", "Mo", "Mo", "Mo", "Mo", "Mo", "Mo"], "positions_angstrom": [[-5.7, 4.509, 5.843], [-16.534, -1.121, 5.843], [-7.867, 1.117, 5.842], [-18.702, -4.513, 5.842], [-2.08, 0.945, 5.85], [-14.282, 0.945, 5.85], [-10.122, -0.947, 5.85], [-22.324, -0.947, 5.85], [-4.823, 3.044, 5.566], [-15.657, -2.587, 5.566], [-8.747, 2.581, 5.566], [-19.581, -3.049, 5.566], [-24.006, -1.414, 5.524], [-11.804, -1.414, 5.524], [-12.6, 1.412, 5.524], [-0.398, 1.412, 5.524], [-8.323, -0.578, 5.501], [-20.525, -0.578, 5.501], [-3.879, 0.574, 5.5], [-16.081, 0.574, 5.5], [-11.604, 1.645, 7.02], [-22.439, -3.985, 7.02], [-1.965, 3.984, 7.02], [-12.8, -1.646, 7.02], [-8.916, 3.665, 7.067], [-19.751, -1.966, 7.067], [-4.653, 1.963, 7.068], [-15.488, -3.667, 7.068], [-10.246, 0.399, 7.186], [-22.448, 0.399, 7.186], [-1.957, -0.401, 7.186], [-14.159, -0.401, 7.186], [-6.508, 1.296, 7.074], [-18.71, 1.296, 7.074], [-5.693, -1.298, 7.073], [-17.896, -1.298, 7.073], [-2.647, 2.23, 7.177], [-14.849, 2.23, 7.177], [-9.554, -2.232, 7.177], [-21.756, -2.232, 7.177], [-4.714, -1.15, 8.649], [-16.916, -1.15, 8.649], [-7.489, 1.15, 8.649], [-19.691, 1.15, 8.649], [-2.152, 0.874, 8.649], [-14.354, 0.874, 8.649], [-10.05, -0.874, 8.649], [-22.253, -0.874, 8.649], [-4.843, 3.133, 8.649], [-15.678, -2.498, 8.649], [-8.727, 2.498, 8.649], [-19.561, -3.133, 8.649], [-1.057, 4.171, 8.649], [-11.892, -1.46, 8.649], [-12.513, 1.46, 8.649], [-23.347, -4.171, 8.649], [-8.061, -0.622, 8.649], [-20.263, -0.622, 8.649], [-4.141, 0.622, 8.649], [-16.343, 0.622, 8.649], [-11.482, 1.669, 10.129], [-22.278, -3.933, 10.127], [-2.088, 4.008, 10.138], [-12.947, -1.686, 10.132], [-8.898, 3.696, 10.106], [-19.73, -1.915, 10.126], [-4.692, 1.921, 10.113], [-15.52, -3.726, 10.13], [-10.175, 0.381, 10.143], [-22.431, 0.332, 10.177], [-2.028, -0.336, 10.192], [-14.161, -0.32, 10.187], [-6.533, 1.33, 10.264], [-18.73, 1.326, 10.254], [-5.692, -1.352, 10.186], [-17.9, -1.323, 10.223], [-2.679, 2.24, 10.123], [-14.866, 2.173, 10.19], [-9.537, -2.194, 10.181], [-21.733, -2.17, 10.187], [-4.624, -1.134, 11.677], [-16.956, -1.146, 11.827], [-7.58, 1.142, 11.816], [-19.692, 1.122, 11.865], [-2.152, 1.014, 11.511], [-14.35, 0.866, 11.687], [-10.028, -0.867, 11.545], [-22.268, -0.803, 11.701], [-4.85, 3.084, 11.675], [-15.737, -2.499, 11.625], [-8.729, 2.551, 11.676], [-19.45, -3.085, 11.686], [-1.112, 4.227, 11.686], [-11.824, -1.432, 11.613], [-12.429, 1.397, 11.685], [-23.361, -4.233, 11.616], [-8.07, -0.659, 11.645], [-20.232, -0.647, 11.73], [-4.11, 0.637, 11.664], [-16.395, 0.63, 11.757], [-11.64, 1.063, 13.269], [-22.593, -4.073, 13.299], [-1.568, 3.635, 13.339], [-12.678, -1.605, 13.245], [-8.739, 3.844, 13.085], [-19.978, -2.036, 13.131], [-4.48, 1.954, 13.152], [-15.242, -3.479, 13.118], [-10.09, -0.045, 13.284], [-22.365, 0.561, 13.129], [-2.14, -0.753, 14.109], [-14.165, -0.397, 13.159], [-7.339, 1.116, 13.67], [-19.197, 1.123, 13.71], [-5.599, -1.119, 13.191], [-17.611, -1.561, 13.552], [-2.522, 1.964, 13.128], [-14.707, 2.294, 13.027], [-9.824, -2.742, 14.048], [-21.914, -2.223, 13.054], [-19.459, -0.31, 15.271], [-19.88, 2.536, 15.146], [-22.353, 0.716, 15.233], [-24.767, -0.467, 15.363], [-27.16, -2.179, 15.436], [-21.694, -1.815, 15.234], [-25.402, 2.242, 15.462], [-27.58, 0.65, 15.262], [-30.059, -1.148, 15.256], [-32.534, -2.515, 15.382], [-34.868, -4.007, 15.619], [-29.405, -3.638, 15.262], [-33.154, 0.468, 15.152], [-35.286, -1.211, 15.163], [-37.783, -3.046, 15.368], [-40.147, -4.385, 15.424], [-37.031, -5.569, 15.2], [-40.823, -1.508, 15.273], [-17.925, -0.969, 17.369], [-18.592, 1.91, 17.407], [-20.875, 0.306, 17.37], [-23.234, -1.23, 17.428], [-25.636, -2.784, 17.462], [-21.581, 3.082, 17.335], [-23.895, 1.595, 17.415], [-26.293, 0.036, 17.459], [-28.615, -1.55, 17.413], [-30.924, -3.14, 17.433], [-33.245, -4.72, 17.45], [-29.294, 1.205, 17.369], [-31.618, -0.294, 17.313], [-33.952, -1.802, 17.445], [-36.347, -3.421, 17.501], [-38.613, -5.046, 17.423], [-36.971, -0.669, 17.376], [-39.288, -2.166, 17.39], [-19.417, -0.313, 19.588], [-20.101, 2.502, 19.588], [-22.433, 0.938, 19.588], [-24.764, -0.626, 19.588], [-27.096, -2.19, 19.588], [-21.749, -1.877, 19.588], [-25.448, 2.189, 19.588], [-27.78, 0.625, 19.588], [-30.112, -0.939, 19.588], [-32.443, -2.502, 19.588], [-34.775, -4.066, 19.588], [-29.428, -3.754, 19.588], [-33.127, 0.313, 19.588], [-35.459, -1.251, 19.588], [-37.79, -2.815, 19.588], [-40.122, -4.379, 19.588], [-37.106, -5.63, 19.588], [-40.806, -1.564, 19.588], [-17.909, -0.939, 21.81], [-18.593, 1.877, 21.81], [-20.925, 0.313, 21.81], [-23.257, -1.251, 21.81], [-25.588, -2.815, 21.81], [-21.609, 3.128, 21.81], [-23.941, 1.564, 21.81], [-26.272, -0.0, 21.81], [-28.604, -1.564, 21.81], [-30.935, -3.128, 21.81], [-33.267, -4.692, 21.81], [-29.288, 1.251, 21.81], [-31.619, -0.313, 21.81], [-33.951, -1.877, 21.81], [-36.283, -3.441, 21.81], [-38.614, -5.005, 21.81], [-36.967, -0.626, 21.81], [-39.298, -2.19, 21.81]]}, "structure_relaxed_by_DFT": {"cell_angstrom": [[-1.368, 5.63, 0.0], [-23.037, -5.63, 0.0], [0.0, 0.0, 27.31]], "elements": ["Ga", "Ga", "Ga", "Ga", "Ga", "Ga", "Ga", "Ga", "O", "O", "O", "O", "O", "O", "O", "O", "O", "O", "O", "O", "Ga", "Ga", "Ga", "Ga", "Ga", "Ga", "Ga", "Ga", "O", "O", "O", "O", "O", "O", "O", "O", "O", "O", "O", "O", "Ga", "Ga", "Ga", "Ga", "Ga", "Ga", "Ga", "Ga", "O", "O", "O", "O", "O", "O", "O", "O", "O", "O", "O", "O", "Ga", "Ga", "Ga", "Ga", "Ga", "Ga", "Ga", "Ga", "O", "O", "O", "O", "O", "O", "O", "O", "O", "O", "O", "O", "Ga", "Ga", "Ga", "Ga", "Ga", "Ga", "Ga", "Ga", "O", "O", "O", "O", "O", "O", "O", "O", "O", "O", "O", "O", "Ga", "Ga", "Ga", "Ga", "Ga", "Ga", "Ga", "Ga", "O", "O", "O", "O", "O", "O", "O", "O", "O", "O", "O", "O", "Mo", "Mo", "Mo", "Mo", "Mo", "Mo", "Mo", "Mo", "Mo", "Mo", "Mo", "Mo", "Mo", "Mo", "Mo", "Mo", "Mo", "Mo", "Mo", "Mo", "Mo", "Mo", "Mo", "Mo", "Mo", "Mo", "Mo", "Mo", "Mo", "Mo", "Mo", "Mo", "Mo", "Mo", "Mo", "Mo", "Mo", "Mo", "Mo", "Mo", "Mo", "Mo", "Mo", "Mo", "Mo", "Mo", "Mo", "Mo", "Mo", "Mo", "Mo", "Mo", "Mo", "Mo", "Mo", "Mo", "Mo", "Mo", "Mo", "Mo", "Mo", "Mo", "Mo", "Mo", "Mo", "Mo", "Mo", "Mo", "Mo", "Mo", "Mo", "Mo"], "positions_angstrom": [[-5.7, 4.509, 5.843], [-16.534, -1.121, 5.843], [-7.867, 1.117, 5.842], [-18.702, -4.513, 5.842], [-2.08, 0.945, 5.85], [-14.282, 0.945, 5.85], [-10.122, -0.947, 5.85], [-22.324, -0.947, 5.85], [-4.823, 3.044, 5.566], [-15.657, -2.587, 5.566], [-8.747, 2.581, 5.566], [-19.581, -3.049, 5.566], [-24.006, -1.414, 5.524], [-11.804, -1.414, 5.524], [-12.6, 1.412, 5.524], [-0.398, 1.412, 5.524], [-8.323, -0.578, 5.501], [-20.525, -0.578, 5.501], [-3.879, 0.574, 5.5], [-16.081, 0.574, 5.5], [-11.604, 1.645, 7.02], [-22.439, -3.985, 7.02], [-1.965, 3.984, 7.02], [-12.8, -1.646, 7.02], [-8.916, 3.665, 7.067], [-19.751, -1.966, 7.067], [-4.653, 1.963, 7.068], [-15.488, -3.667, 7.068], [-10.246, 0.399, 7.186], [-22.448, 0.399, 7.186], [-1.957, -0.401, 7.186], [-14.159, -0.401, 7.186], [-6.508, 1.296, 7.074], [-18.71, 1.296, 7.074], [-5.693, -1.298, 7.073], [-17.896, -1.298, 7.073], [-2.647, 2.23, 7.177], [-14.849, 2.23, 7.177], [-9.554, -2.232, 7.177], [-21.756, -2.232, 7.177], [-4.714, -1.15, 8.649], [-16.916, -1.15, 8.649], [-7.489, 1.15, 8.649], [-19.691, 1.15, 8.649], [-2.152, 0.874, 8.649], [-14.354, 0.874, 8.649], [-10.05, -0.874, 8.649], [-22.253, -0.874, 8.649], [-4.843, 3.133, 8.649], [-15.678, -2.498, 8.649], [-8.727, 2.498, 8.649], [-19.561, -3.133, 8.649], [-1.057, 4.171, 8.649], [-11.892, -1.46, 8.649], [-12.513, 1.46, 8.649], [-23.347, -4.171, 8.649], [-8.061, -0.622, 8.649], [-20.263, -0.622, 8.649], [-4.141, 0.622, 8.649], [-16.343, 0.622, 8.649], [-11.478, 1.678, 10.131], [-22.283, -3.93, 10.142], [-2.078, 4.002, 10.158], [-12.941, -1.683, 10.145], [-8.904, 3.692, 10.118], [-19.737, -1.921, 10.151], [-4.689, 1.924, 10.121], [-15.513, -3.728, 10.135], [-10.179, 0.386, 10.119], [-22.438, 0.33, 10.161], [-2.017, -0.337, 10.173], [-14.154, -0.319, 10.16], [-6.534, 1.337, 10.241], [-18.723, 1.336, 10.238], [-5.706, -1.353, 10.162], [-17.903, -1.324, 10.2], [-2.675, 2.234, 10.093], [-14.852, 2.176, 10.147], [-9.544, -2.185, 10.156], [-21.723, -2.172, 10.16], [-4.656, -1.128, 11.674], [-16.933, -1.14, 11.792], [-7.575, 1.13, 11.795], [-19.652, 1.131, 11.887], [-2.169, 1.007, 11.505], [-14.352, 0.875, 11.668], [-10.022, -0.842, 11.542], [-22.261, -0.771, 11.723], [-4.863, 3.111, 11.631], [-15.706, -2.482, 11.585], [-8.732, 2.528, 11.648], [-19.429, -3.094, 11.68], [-1.084, 4.216, 11.674], [-11.809, -1.415, 11.592], [-12.448, 1.404, 11.652], [-23.378, -4.233, 11.598], [-8.068, -0.665, 11.612], [-20.219, -0.626, 11.708], [-4.154, 0.643, 11.624], [-16.384, 0.64, 11.69], [-11.702, 1.041, 13.262], [-22.631, -4.04, 13.3], [-1.536, 3.598, 13.345], [-12.671, -1.591, 13.236], [-8.786, 3.803, 13.088], [-19.95, -2.024, 13.134], [-4.522, 1.984, 13.128], [-15.227, -3.475, 13.086], [-10.084, 0.002, 13.252], [-22.412, 0.579, 13.115], [-2.279, -0.724, 14.077], [-14.151, -0.385, 13.105], [-7.334, 1.084, 13.642], [-19.087, 1.104, 13.74], [-5.656, -1.138, 13.163], [-17.575, -1.573, 13.487], [-2.59, 1.999, 13.045], [-14.712, 2.318, 12.969], [-9.9, -2.705, 14.037], [-21.877, -2.193, 13.022], [-19.493, -0.333, 15.293], [-19.98, 2.497, 15.174], [-22.341, 0.774, 15.228], [-24.912, -0.454, 15.324], [-27.165, -2.222, 15.401], [-21.766, -1.841, 15.226], [-25.357, 2.242, 15.458], [-27.634, 0.672, 15.27], [-30.073, -1.149, 15.24], [-32.645, -2.482, 15.357], [-34.891, -4.027, 15.588], [-29.449, -3.628, 15.227], [-33.203, 0.526, 15.071], [-35.345, -1.208, 15.164], [-37.832, -3.044, 15.344], [-40.328, -4.354, 15.315], [-37.191, -5.602, 15.182], [-40.87, -1.403, 15.21], [-17.922, -0.937, 17.34], [-18.644, 1.912, 17.384], [-20.916, 0.312, 17.351], [-23.266, -1.216, 17.394], [-25.649, -2.76, 17.44], [-21.646, 3.113, 17.338], [-23.9, 1.566, 17.403], [-26.32, 0.04, 17.413], [-28.631, -1.537, 17.375], [-30.953, -3.145, 17.401], [-33.254, -4.699, 17.41], [-29.328, 1.213, 17.353], [-31.64, -0.294, 17.293], [-33.996, -1.798, 17.425], [-36.385, -3.398, 17.436], [-38.663, -5.032, 17.402], [-37.033, -0.642, 17.346], [-39.336, -2.19, 17.354], [-19.449, -0.308, 19.528], [-20.133, 2.508, 19.528], [-22.465, 0.944, 19.528], [-24.796, -0.62, 19.528], [-27.128, -2.184, 19.528], [-21.781, -1.872, 19.528], [-25.48, 2.195, 19.528], [-27.812, 0.631, 19.528], [-30.144, -0.933, 19.528], [-32.475, -2.497, 19.528], [-34.807, -4.061, 19.528], [-29.46, -3.748, 19.528], [-33.159, 0.318, 19.528], [-35.491, -1.246, 19.528], [-37.822, -2.81, 19.528], [-40.154, -4.374, 19.528], [-37.139, -5.625, 19.528], [-40.838, -1.559, 19.528], [-17.942, -0.933, 21.751], [-18.626, 1.882, 21.751], [-20.957, 0.318, 21.751], [-23.289, -1.246, 21.751], [-25.62, -2.81, 21.751], [-21.641, 3.133, 21.751], [-23.973, 1.569, 21.751], [-26.304, 0.005, 21.751], [-28.636, -1.559, 21.751], [-30.968, -3.123, 21.751], [-33.299, -4.687, 21.751], [-29.32, 1.256, 21.751], [-31.652, -0.308, 21.751], [-33.983, -1.872, 21.751], [-36.315, -3.436, 21.751], [-38.646, -5.0, 21.751], [-36.999, -0.62, 21.751], [-39.33, -2.184, 21.751]]}, "notes_on_the_results": {"warnings": ["This interface has reacted: the film has pulled 1 O out of place, breaking each one's shortest bond to the ceramic. So these works are not those of an intact interface.", "The ceramic's top, from which the height is taken, is at its highest O, and 0.78 Å above the bare face's. Of the atoms in its outer 1 Å, 5 of 12 O have risen by 0.21 to 0.82 Å, 8 of 8 Ga have risen by 0.16 to 0.39 Å and 6 of 12 O have sunk by 0.12 to 0.33 Å. The rest have kept their heights within 0.1 Å."]}, "run_times": ["search of a film's placings with PET-MAD (192 atoms): 187 s on 16 vCPUs (Intel Xeon).", "r²SCAN+rVV10 relaxation of a slab, 6 runs (72 to 192 atoms): 120 to 2,825 s each on 16 vCPUs (AMD EPYC, Intel Xeon).", "r²SCAN+rVV10 levels of a slab (192 atoms): 88 s on 16 vCPUs (AMD EPYC)."]}